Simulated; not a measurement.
{"formula": "Ru2TiGa", "space_group": "P4/mmm", "property": "electric field gradients and quadrupole couplings", "method": {"name": "r²SCAN", "program": "dft", "known_error": "In our tests on 74 crystals, 83 quadrupole couplings of various elements lay typically 10% from the measured ones, and within 25% four times in five, though small ones can be far off."}, "notes": ["The gradients are for atoms at rest. Vzz is the tensor's principal value of largest size. A coupling is the size of eQVzz/h, for the isotope's tabulated quadrupole moment Q (Stone, IAEA, INDC(NDS)-0833, 2021)."], "caution": "Some of these results are doubtful; see the notes after them.", "structure": {"cell": {"a": 4.239, "c": 3.082}, "sites": [["Ru", "2e", 0, 0.5, 0.5], ["Ti", "1a", 0, 0, 0], ["Ga", "1c", 0.5, 0.5, 0]], "relaxed_in": "r²SCAN", "starting_structure": "a calculated one from the Open Quantum Materials Database"}, "values": {"sites": {"Ru": {"Vzz_1e21_V_per_m2": -5.08, "asymmetry": 0.28, "isotope": "101Ru", "quadrupole_coupling_size_MHz": 56.5, "highest_NQR_line_MHz": 16.7}, "Ti": {"Vzz_1e21_V_per_m2": -1.02, "asymmetry": 0.0, "isotope": "49Ti", "quadrupole_coupling_size_MHz": 6.09, "highest_NQR_line_MHz": 1.3}, "Ga": {"Vzz_1e21_V_per_m2": 2.9, "asymmetry": 0.0, "Vzz_axis": "along c", "isotope": "69Ga", "quadrupole_coupling_size_MHz": 12.0, "highest_NQR_line_MHz": 6.0}}}, "ground_state": {"method": "r²SCAN", "program": "dft", "energy_above_hull_meV_per_atom": 15, "magnetic_order": "none"}, "notes_on_the_results": {"notes": ["By Löwdin's projections, Ga's p orbital along the axis of Vzz holds 0.73 electrons, and the two across it 0.86 each on average. These counts move charge from anions to cations, so they compare only between sites with like neighbours, and to about 0.03 electron. In our tests an imbalance of under 0.2 electron followed the gradient poorly.", "At Ru and Ti, a coarser mesh of k-points may change the gradient by up to a quarter, or by 0.04 × 10²¹ V/m² where it is small.", "The remaining notes are on the crystal's structure and ground state.", "The crystal lies 15 meV per atom above another structure of this formula, one from the Materials Project in space group Fm-3m."]}, "run_times": {"this_property": ["r²SCAN single point with electric field gradients (4 atoms, 17,576 k-points): 18 s on 16 vCPUs (AMD EPYC).", "r²SCAN single point with electric field gradients (4 atoms, 7,056 k-points): 23 s on 4 vCPUs (AMD EPYC).", "r²SCAN single point (4 atoms, 3,630 k-points): 21 s on 4 vCPUs (AMD EPYC).", "Together these used 7.7 vCPU-minutes."]}}